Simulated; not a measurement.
{"material": "amorphous SiO₂/largely crystalline HfO₂ with an oxide layer of 50% Ge and 50% La, at 3.6×10¹⁴ cations/cm²", "family": "thinner and thicker dipole layers between amorphous silica and largely crystalline hafnia", "design": {"dopant": "La", "codopant": "Ge", "share": 50, "cations": 4}, "added_cations_1e14_per_cm2": {"Ge": 1.81, "La": 1.81}, "method": "Learned potentials made this structure. NEP89 quenched the two films, and PET-MAD relaxed them, and then, with every mass set to 25 u, melted the middle of the stack at 5000 K, held it at 3200 K for 4.5 ps, cooled it to 1400 K in 9 ps and then to 100 K, and relaxed it. r²SCAN at 500 eV (PAW, Γ point, dipole correction) then relaxed it for up to 12 steps, towards 0.12 eV/Å. Atoms tagged 0 stayed where the potentials put them, and those tagged 2 moved as one body. The undoped stacks' and crystalline oxides' values were calculated beforehand in the DFT code, with the same PAW files. A threshold shift is the vacuum step of a blank, which is the same stack with a layer of HfO₂, less this stack's. The blank's layer has as many cations as this one. What HSE06 adds to the blank is taken from a blank with eight. No cell was tested for whether bonds still join the silica to the hafnia.", "check_against_measurements": "At this dose the method failed its check. With La, Al and Y, mean shifts from the blank were 0.165 V off, where predicting no shift gives 0.166, though the three came out in the measured order. From the stack with no layer, which wasn't the check's zero, they were 0.05 V off. The measured values were interpolated or scaled from other doses, and the other elements and quantities are unchecked at this one. No measured shift was compared for Ge. Measured with La alone, in other stacks: −55 mV for each 10¹⁴/cm² (Suarez-Segovia et al., IEEE Electron Device Letters), and −0.35 V from a cap of unknown dose (Sato et al., VLSI Symposium 2008).", "limits": "There is no silicon channel, gate metal or fixed charge, and the layer was put at the interface by hand. The potentials have no explicit long-range electrostatics. PET-MAD's energies favour large dipoles more than r²SCAN's do, so it probably exaggerates differences between layers. The slab's free faces can set its gap. The melt's height is fixed by an assumed volume for each oxide, which the added thickness mostly repeats.", "note": "This is one small glass. Its step scatters from glass to glass by 0.6 to 1.2 V, depending on the layer, so only the mean of many is a prediction. A state's shares are as the DFT code divides it among the atoms, and another division would give other shares.", "zero_of_the_shifts": "The blank only adds HfO₂ to HfO₂, which should shift nothing, yet its vacuum step lies 0.21 ± 0.05 V from that of the stack with no layer, for an unknown cause. So the zero of these shifts is unsure by about that much, and those from the blank were mostly more negative than the measured ones.", "threshold_shift_of_all_cells_V": {"mean": -0.225, "standard_error": 0.069, "cells": 127, "mean_from_the_stack_with_no_layer": -0.007}, "r2SCAN": {"vacuum_step_hafnia_less_silica_eV": 0.247, "slab_gap_eV": 2.722, "highest_filled_state_shares": {"O": 0.95, "Si": 0.0, "Hf": 0.03, "Ge": 0.01, "La": 0.0}, "lowest_empty_state_shares": {"O": 0.53, "Si": 0.47, "Hf": 0.0, "Ge": 0.0, "La": 0.0}, "threshold_shift_V": -2.722, "largest_force_left_eV_per_angstrom": 0.06, "dopants": {"Ge": {"effective_coordination_number": 3.98, "oxygen_bond_angstrom": 1.773, "share_of_its_oxygens_on_Si": 0.25, "share_of_its_oxygens_on_Hf": 0.75}, "La": {"effective_coordination_number": 5.72, "oxygen_bond_angstrom": 2.481, "share_of_its_oxygens_on_Si": 0.69, "share_of_its_oxygens_on_Hf": 0.62}}, "Si_O_Si_bridges": 40, "oxygens_on_one_Si": 15, "O_O_bonds": 0}, "structure_from_the_learned_potentials": {"cell_angstrom": [10.5, 10.5, 28.0], "elements": "O O O O O O Si Si Si O O O Si O Si Si Si Si O O O O O Si O O O Si O O Si O O O Si O O O Si O O Si O O O O O Si Si O Si O O O O O Si O O Si O Si O Si Si Si O O Si O O O O Hf Hf O Hf Hf O O Hf O O O Hf O O O O O O O Hf O Hf O O O O O Hf Hf O O O Hf Hf Hf O Hf O Hf O O O Hf O Hf O O O O O Hf O O O O O Hf O O Hf O Hf O O O Hf O O Hf Hf O O Ge O Ge O O La La O O O", "tags": "11001100000011010001100001110101101101101100000100001011100001010101011112222112122221212122212121222122211211112112121221211112221211111111221211111111111", "positions_angstrom": [[0.58, 8.698, 14.214], [4.944, 5.969, 15.106], [2.245, 6.961, 6.064], [9.739, 0.756, 5.277], [0.684, 1.289, 11.158], [6.098, 0.569, 13.539], [4.377, 3.445, 6.845], [8.325, 4.834, 6.625], [2.793, 5.748, 6.992], [3.972, 4.904, 6.213], [1.731, 2.239, 8.915], [9.006, 8.667, 5.605], [2.839, 3.492, 12.773], [2.179, 9.747, 11.88], [6.05, 4.673, 8.853], [6.311, 10.04, 12.339], [5.438, 9.182, 6.681], [8.047, 7.608, 6.402], [8.058, 1.578, 7.048], [1.951, 3.525, 11.365], [3.682, 7.97, 10.464], [2.16, 9.079, 7.814], [0.265, 2.458, 6.854], [9.608, 6.411, 8.636], [4.755, 3.789, 8.405], [9.795, 6.391, 12.938], [4.662, 3.498, 16.558], [0.673, 10.193, 11.341], [3.973, 8.956, 6.006], [8.576, 4.26, 12.138], [6.451, 1.424, 6.925], [10.465, 3.993, 14.017], [2.226, 6.007, 15.4], [10.213, 9.863, 7.484], [8.76, 4.377, 10.549], [10.018, 3.395, 10.097], [1.187, 9.284, 5.407], [5.58, 6.136, 9.523], [6.04, 0.093, 17.596], [9.506, 5.06, 7.738], [9.246, 5.904, 10.119], [3.48, 6.144, 14.374], [5.422, 9.258, 8.324], [1.712, 4.614, 7.464], [3.032, 2.526, 6.731], [6.487, 8.022, 6.275], [5.645, 2.652, 6.213], [4.323, 7.081, 9.372], [9.346, 2.083, 6.188], [3.34, 6.514, 8.304], [2.411, 8.58, 6.278], [6.914, 4.845, 7.472], [6.544, 10.395, 10.705], [8.411, 7.38, 8.011], [7.23, 4.134, 9.881], [9.895, 9.72, 12.116], [0.975, 2.652, 10.379], [0.404, 7.352, 8.408], [8.251, 6.157, 5.688], [1.647, 2.975, 7.486], [6.047, 0.08, 6.122], [3.614, 9.455, 11.264], [5.942, 1.275, 8.458], [9.267, 4.95, 13.466], [10.173, 9.781, 5.863], [5.528, 0.051, 9.448], [8.738, 3.546, 5.704], [4.038, 0.033, 10.102], [0.667, 8.96, 8.428], [7.508, 9.872, 17.166], [0.622, 9.498, 9.888], [3.148, 5.074, 13.176], [4.805, 9.3, 12.313], [1.999, 4.462, 21.191], [8.996, 4.456, 21.197], [0.248, 0.32, 20.899], [0.253, 7.045, 22.292], [7.31, 3.206, 18.58], [1.648, 6.729, 18.844], [7.25, 5.571, 20.912], [9.362, 8.248, 13.406], [7.25, 0.322, 20.906], [5.502, 5.902, 22.723], [0.232, 3.042, 20.708], [3.749, 1.792, 22.292], [2.108, 9.391, 18.978], [1.998, 0.652, 22.709], [3.408, 7.761, 14.134], [5.496, 3.09, 22.676], [0.326, 7.025, 16.642], [2.008, 8.345, 22.655], [3.766, 8.294, 20.703], [0.244, 1.794, 22.291], [1.874, 4.002, 18.999], [3.757, 7.047, 22.291], [10.142, 4.639, 17.109], [9.003, 8.342, 22.669], [6.812, 7.104, 16.74], [2.003, 5.905, 22.715], [1.991, 3.092, 22.658], [5.503, 9.707, 21.187], [8.753, 6.166, 16.385], [8.999, 0.647, 22.717], [3.752, 0.322, 20.897], [5.507, 8.344, 22.667], [7.207, 8.124, 18.557], [0.118, 8.086, 18.548], [5.502, 4.456, 21.2], [8.843, 1.922, 18.124], [3.577, 7.445, 18.738], [5.547, 6.877, 18.796], [9.476, 0.313, 17.141], [5.494, 0.647, 22.715], [9.118, 9.518, 19.05], [8.88, 7.006, 18.392], [7.247, 1.793, 22.299], [0.407, 9.4, 17.02], [8.998, 9.706, 21.19], [2.084, 2.579, 14.004], [9.006, 5.9, 22.721], [3.757, 3.043, 20.71], [5.236, 10.338, 16.226], [3.754, 5.569, 20.907], [1.888, 8.363, 15.55], [8.28, 5.17, 14.709], [5.654, 9.619, 18.891], [10.117, 1.514, 15.6], [8.99, 3.09, 22.675], [7.245, 3.04, 20.714], [2.001, 9.711, 21.183], [3.579, 5.459, 17.833], [0.249, 5.568, 20.906], [1.537, 5.425, 17.173], [0.685, 1.144, 18.14], [0.059, 3.107, 18.476], [5.484, 4.114, 19.062], [1.607, 3.289, 16.582], [3.506, 8.062, 16.941], [3.746, 3.239, 18.354], [7.329, 4.62, 17.16], [0.247, 8.293, 20.706], [7.255, 7.047, 22.298], [5.485, 5.447, 17.034], [7.256, 8.291, 20.709], [7.313, 8.866, 12.867], [2.136, 0.18, 17.688], [8.99, 4.175, 19.225], [0.689, 2.818, 15.104], [3.398, 1.326, 18.123], [8.521, 7.906, 15.174], [5.974, 8.422, 14.961], [4.353, 1.67, 14.886], [2.464, 10.38, 15.968], [6.185, 1.621, 18.023], [4.196, 2.669, 12.783]]}, "structure_after_r2SCAN": {"cell_angstrom": [10.5, 10.5, 28.0], "elements": "O O O O O O Si Si Si O O O Si O Si Si Si Si O O O O O Si O O O Si O O Si O O O Si O O O Si O O Si O O O O O Si Si O Si O O O O O Si O O Si O Si O Si Si Si O O Si O O O O Hf Hf O Hf Hf O O Hf O O O Hf O O O O O O O Hf O Hf O O O O O Hf Hf O O O Hf Hf Hf O Hf O Hf O O O Hf O Hf O O O O O Hf O O O O O Hf O O Hf O Hf O O O Hf O O Hf Hf O O Ge O Ge O O La La O O O", "tags": "11001100000011010001100001110101101101101100000100001011100001010101011112222112122221212122212121222122211211112112121221211112221211111111221211111111111", "positions_angstrom": [[0.59, 8.468, 13.871], [4.861, 5.904, 14.868], [2.245, 6.961, 6.064], [9.739, 0.756, 5.277], [0.617, 1.29, 11.127], [6.43, 0.799, 13.31], [4.377, 3.445, 6.845], [8.325, 4.834, 6.625], [2.793, 5.748, 6.992], [3.972, 4.904, 6.213], [1.731, 2.239, 8.915], [9.006, 8.667, 5.605], [2.815, 3.473, 12.566], [2.143, 9.791, 11.846], [6.05, 4.673, 8.853], [6.395, 10.119, 12.26], [5.438, 9.182, 6.681], [8.047, 7.608, 6.402], [8.058, 1.578, 7.048], [1.842, 3.569, 11.238], [3.777, 8.007, 10.534], [2.16, 9.079, 7.814], [0.265, 2.458, 6.854], [9.608, 6.411, 8.636], [4.755, 3.789, 8.405], [9.696, 6.276, 12.737], [4.562, 3.438, 16.278], [0.613, 10.196, 11.339], [3.973, 8.956, 6.006], [8.564, 4.077, 12.028], [6.451, 1.424, 6.925], [10.495, 3.941, 13.843], [2.146, 5.96, 15.153], [10.213, 9.863, 7.484], [8.738, 4.308, 10.464], [9.965, 3.342, 9.932], [1.187, 9.284, 5.407], [5.566, 6.122, 9.519], [5.873, 0.015, 17.285], [9.506, 5.06, 7.738], [9.212, 5.859, 10.09], [3.402, 6.111, 14.145], [5.422, 9.258, 8.324], [1.712, 4.614, 7.464], [3.032, 2.526, 6.731], [6.487, 8.022, 6.275], [5.645, 2.652, 6.213], [4.293, 7.052, 9.428], [9.346, 2.083, 6.188], [3.34, 6.514, 8.304], [2.411, 8.58, 6.278], [6.914, 4.845, 7.472], [6.562, 10.34, 10.614], [8.411, 7.38, 8.011], [7.208, 4.079, 9.835], [9.791, 9.745, 12.057], [0.902, 2.629, 10.317], [0.404, 7.352, 8.408], [8.251, 6.157, 5.688], [1.647, 2.975, 7.486], [6.047, 0.08, 6.122], [3.606, 9.538, 11.289], [5.942, 1.275, 8.458], [9.245, 4.832, 13.313], [10.173, 9.781, 5.863], [5.508, 0.045, 9.419], [8.738, 3.546, 5.704], [4.02, 0.053, 10.066], [0.667, 8.96, 8.428], [7.336, 9.798, 16.85], [0.605, 9.487, 9.884], [3.119, 5.047, 12.945], [4.77, 9.603, 12.39], [1.839, 4.39, 20.889], [8.836, 4.384, 20.895], [0.087, 0.249, 20.597], [0.092, 6.974, 21.99], [7.166, 3.104, 18.292], [1.531, 6.676, 18.565], [7.09, 5.499, 20.61], [9.284, 8.131, 13.234], [7.09, 0.25, 20.604], [5.341, 5.83, 22.421], [0.071, 2.97, 20.406], [3.588, 1.721, 21.99], [1.943, 9.324, 18.663], [1.837, 0.581, 22.407], [3.379, 7.714, 13.864], [5.336, 3.018, 22.374], [0.229, 6.935, 16.394], [1.847, 8.274, 22.353], [3.606, 8.223, 20.401], [0.083, 1.722, 21.989], [1.723, 3.941, 18.722], [3.597, 6.976, 21.989], [10.032, 4.56, 16.851], [8.843, 8.271, 22.367], [6.699, 7.026, 16.48], [1.843, 5.834, 22.413], [1.83, 3.02, 22.356], [5.342, 9.636, 20.885], [8.648, 6.056, 16.178], [8.839, 0.576, 22.415], [3.591, 0.25, 20.595], [5.347, 8.272, 22.365], [7.086, 8.068, 18.273], [-0.02, 8.017, 18.27], [5.342, 4.385, 20.898], [8.698, 1.887, 17.701], [3.464, 7.371, 18.457], [5.425, 6.795, 18.536], [9.33, 0.235, 16.794], [5.333, 0.575, 22.412], [8.948, 9.447, 18.739], [8.747, 6.927, 18.144], [7.086, 1.722, 21.997], [0.199, 9.287, 16.695], [8.838, 9.635, 20.888], [2.142, 2.531, 13.798], [8.845, 5.828, 22.419], [3.596, 2.971, 20.408], [5.078, 10.312, 15.894], [3.594, 5.498, 20.605], [1.752, 8.305, 15.353], [8.216, 5.034, 14.511], [5.476, 9.53, 18.563], [10.09, 1.384, 15.247], [8.829, 3.019, 22.372], [7.084, 2.969, 20.412], [1.84, 9.64, 20.881], [3.448, 5.378, 17.566], [0.088, 5.496, 20.604], [1.426, 5.348, 16.914], [0.505, 1.043, 17.851], [-0.089, 3.022, 18.206], [5.344, 4.045, 18.758], [1.513, 3.201, 16.358], [3.462, 7.969, 16.644], [3.591, 3.182, 18.07], [7.2, 4.538, 16.9], [0.086, 8.221, 20.404], [7.094, 6.976, 21.996], [5.376, 5.383, 16.815], [7.096, 8.22, 20.406], [7.209, 8.798, 12.743], [2.002, 0.152, 17.424], [8.836, 4.075, 18.927], [0.695, 2.689, 14.853], [3.248, 1.27, 17.892], [8.504, 7.802, 14.988], [5.757, 8.304, 14.751], [4.603, 1.778, 14.541], [2.29, 10.282, 15.734], [6.022, 1.532, 17.732], [4.19, 2.689, 12.434]]}, "run_times": ["melt and quench of 2 cells with the learned potential PET-MAD, 64 runs (155 atoms): 2,180 to 5,433 s each on 4 vCPUs (AMD EPYC, Intel Xeon).", "r²SCAN relaxation, 128 runs (155 atoms): 104 to 811 s each on 16 vCPUs (AMD EPYC, Intel Xeon).", "HSE06 single point, 4 runs (155 atoms): 494 to 588 s each on 16 vCPUs (AMD EPYC)."]}